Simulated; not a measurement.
{"fragment": "RhO(cod)", "formula": "RhC8H12O", "abbreviations": {"cod": "1,5-cyclooctadiene, C8H12"}, "face": "Rh(100)", "about": "Part of a network of reactions for the thermal atomic layer deposition of Rh on itself. The slab was cut from the crystal at rev-vdW-DF2's lattice (a = 3.811 Å), and is 7.6 Å thick, with its lowest 60% of atoms held. In rev-vdW-DF2 its surface energy is 14% above that of the lowest face that was tried, (111). In rev-vdW-DF2's tests of this slab with Cl, CO and an adatom, a finer k-mesh than the energies' moved an energy of adsorption by up to 0.01 eV (0.6%), a wider cell (where the site was the same) by 0.007 eV (0.4%), and more held layers by 0.02 eV (1.1%), where the percentages are of those energies' mean size.", "method": "Plane-wave PAW DFT. rev-vdW-DF2 made the structures and vibrations, from starts that learned potentials proposed, and r²SCAN+rVV10, optB88-vdW and RPBE are single points on those structures. optB88-vdW is close kin to rev-vdW-DF2, so their agreement shows little, and RPBE has no dispersion, so it binds large fragments too weakly. A star marks what is adsorbed. Each fragment is alone in its cell on a clean face, where a film that grows is crowded and rough. Energies are electronic, with no zero-point energy unless they say so. The slab is Rh125, with its lowest 75 atoms held, in a cell of 1.82 nm² by 27.5 Å, with a dipole correction. Its k-mesh is 2×2 shifted for structures and 3×3 shifted for energies, which are extrapolated from a Gaussian smearing of 0.2 eV. Each energy had a search for lower electronic states. rev-vdW-DF2's also tested for a magnet, and the other methods have spin only where it found one. Free molecules and solids were relaxed in rev-vdW-DF2 too, in cells and meshes of their own, and each method has one cutoff for them and the slab. Atoms count as bonded within 1.22 times the sum of their covalent radii plus 0.1 Å, and hollows of different stacking aren't told apart. Wavenumbers are with the slab held still, so by the reduced mass the stretch of a bond to one of its atoms is too low, by up to about half where that atom is much the lighter.", "search": "The learned potential PET-MAD relaxed 112 starts, which were made by docking it at random sites. It then tried 96 changes to the lowest. Another learned potential relaxed 144 more starts. DFT relaxed 4 of the proposed structures.", "known_errors": ["Against 9 binding energies of H, O and small molecules on Ru, Rh and Ir, derived from measurements, the mean absolute error was 0.33 eV (29% of the mean size) in rev-vdW-DF2, 0.49 (43%) in r²SCAN+rVV10, 0.33 (29%) in optB88-vdW and 0.29 (25%) in RPBE. In rev-vdW-DF2, all of them were too strong. RPBE's error is mostly that of NH₃ and two alkanes, which it binds too weakly or not at all. In rev-vdW-DF2, 7 differences between them of over 0.2 eV (0.61 on average) were 25% off, and 100% had the right sign. So rev-vdW-DF2 missed our pass mark (0.2 eV and 25%, with differences under 50% off and 85% right in sign). Trends between faces are barely tested. No measured case had a halogen, a precursor or a large ligand, or was on Mo or a compound.", "In all 26 whole reactions that were checked against tabulated enthalpies (of metal halides, carbonyls and RuO₄), all four methods put the way from the gaseous precursor to the film too far uphill, by a mean 1.6 to 1.9 eV a molecule (47% to 57% of the mean size). Their spread doesn't show this error, and how it's shared among the steps is unknown.", "A random 75 early fragments were searched again, about three times as hard and from another seed. In rev-vdW-DF2 that found a state over 0.1 eV lower (3% of a mean formation energy) in 6 of them, by at most 0.8 eV. The larger ones among them had had about 50 to 65 starts on PET-MAD, where later ones have 112."], "first_starts_that_became_something_else_on_PET-MAD": {"RhO([CH]1[CH2][CH2][CH]2[CH][CH2][CH2][CH]12)*": 5, "RhH(cyclo[CCH2CH2CHCHCH2CH2CH])* + O*": 2, "Rh(cyclo[C(O)CH2CH2CHCHCH2CH2CH])* + H*": 1, "Rh(cyclo[CCH2CH2CHCHCH2CH2CH])* + H* + O*": 1, "others": 4}, "formation_energy_eV": {"reaction": "Rh(solid) + 8 CH4(g) + H2O(g) → RhO(cod)* + 11 H2(g)", "rev-vdW-DF2": 6.57, "r²SCAN+rVV10": 7.19, "optB88-vdW": 6.44, "RPBE": 9.46, "range": "3.02 eV, 41% of their mean size (0.75 eV without RPBE)", "signs": "agree"}, "in_rev-vdW-DF2": {"bonded": "Rh to 4 Rh; O to 2 Rh", "bonds_to_the_slab_Å": {"Rh1–Rh(s)": [2.63, 2.65, 2.66, 2.69], "O22–Rh(s)": [1.99, 2.0]}, "own_bonds_Å": {"Rh1–C2": 2.2, "Rh1–C4": 2.18, "C2–C4": 1.41, "C4–C6": 1.52, "C6–C9": 1.54, "Rh1–C12": 2.17, "C9–C12": 1.51, "Rh1–C14": 2.21, "C12–C14": 1.41, "C14–C16": 1.52, "C2–C19": 1.51, "C16–C19": 1.54, "Rh1–O22": 2.08}, "bader_charge_e": -0.34, "bader_charges_e": {"Rh1": 0.39, "C2": -0.09, "C4": -0.08, "C6": 0.06, "C9": 0.06, "C12": -0.08, "C14": -0.09, "C16": 0.05, "C19": 0.05, "O22": -0.78}, "work_function_eV": {"clean": 5.37, "with_it": 4.6}, "d_band_centre_of_the_bonded_atoms_when_clean_eV": -1.69, "largest_move_of_a_slab_atom_Å": 0.14, "wavenumbers_cm-1": "43 50 54 97 107 113 172 179 226 251 296 310 333 343 359 397 447 473 481 530 660 671 758 765 807 813 829 850 868 936 952 964 973 993 1050 1072 1140 1158 1166 1197 1214 1222 1280 1287 1315 1322 1344 1350 1402 1416 1433 1451 1457 1464 2878 2900 2907 2908 2918 2943 2959 2965 2979 2995 3004 3025", "structure_Å": "Rh1 0.00 0.00 1.87; C2 1.28 1.41 2.97; H3 1.48 2.30 2.36; C4 0.02 1.34 3.59; H5 -0.70 2.12 3.32; C6 -0.24 0.60 4.89; H7 0.68 0.57 5.49; H8 -0.98 1.17 5.49; C9 -0.79 -0.82 4.65; H10 -1.87 -0.77 4.48; H11 -0.64 -1.45 5.54; C12 -0.18 -1.49 3.44; H13 -0.77 -2.30 3.01; C14 1.18 -1.44 3.05; H15 1.50 -2.26 2.39; C16 2.30 -0.78 3.84; H17 2.09 -0.88 4.92; H18 3.23 -1.34 3.65; C19 2.53 0.70 3.46; H20 2.97 1.26 4.30; H21 3.27 0.74 2.64; O22 -2.03 0.04 1.40; Rh(s) 1.37 -1.34 0.03; Rh(s) 1.36 1.39 0.02; Rh(s) -1.40 -1.36 0.12; Rh(s) -1.40 1.43 0.13"}, "run_times": ["a search for a fragment's poses with the learned potential PET-MAD (147 atoms): 1,194 s on 16 vCPUs (Intel Xeon).", "relaxations with a learned potential, and not DFT (147 atoms): 45 s on one shared H100.", "rev-vdW-DF2 relaxation of a slab, 5 runs (125 to 147 atoms): 209 to 3,051 s each on 16 vCPUs (AMD EPYC, Intel Xeon).", "a run of the DFT code that needed more memory, 2 runs (125 to 147 atoms): 378 to 1,071 s each on 16 vCPUs (Intel Xeon).", "rev-vdW-DF2 single point on a slab, with a search for lower electronic states, 2 runs (125 to 147 atoms): 646 to 957 s each on 32 vCPUs (AMD EPYC, Intel Xeon).", "r²SCAN+rVV10 single point on a slab, with a search for lower electronic states, 2 runs (125 to 147 atoms): 551 to 1,048 s each on 16 vCPUs (Intel Xeon).", "optB88-vdW single point on a slab, with a search for lower electronic states, 2 runs (125 to 147 atoms): 224 to 443 s each on 16 vCPUs (AMD EPYC, Intel Xeon).", "RPBE single point on a slab, with a search for lower electronic states, 2 runs (125 to 147 atoms): 101 to 190 s each on 16 vCPUs (AMD EPYC).", "rev-vdW-DF2 single point on a slab, with a search for lower electronic states (125 atoms): 273 s on 16 vCPUs (Intel Xeon).", "rev-vdW-DF2 force constants of an adsorbate by finite differences in the DFT code, 4 runs (147 atoms): 1,387 to 4,605 s each on 16 vCPUs (AMD EPYC, Intel Xeon)."]}